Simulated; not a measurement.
{"formula": "SrZnUO5", "space_group": "C2/c", "property": "band gap", "method": {"name": "HSE06, without phonons or spin–orbit coupling, but for the values that name the coupling", "program": "dft", "known_error": "In our three tests on gaps that end in an empty f level, HSE06 without spin–orbit coupling lay 0 to 1.1 eV above the measured optical gap."}, "notes": ["The change that spin–orbit coupling makes to the gap is from HSE06 made self-consistent with it.", "Coordinates of k are in the reciprocal axes of the conventional cell."], "structure": {"cell": {"a": 7.101, "b": 9.623, "c": 7.966, "beta": 114.67}, "sites": [["Sr", "4e", 0, 0.3319, 0.25], ["Zn", "4e", 0, 0.6888, 0.25], ["U", "4a", 0, 0, 0], ["O", "4e", 0, 0.0767, 0.25], ["O", "8f", 0.1, 0.2001, 0.6006], ["O", "8f", 0.1978, 0.4487, 0.9111]], "relaxed_in": "r²SCAN", "starting_structure": "a calculated one from the Alexandria database"}, "values": {"band_gap_eV": 3.7, "gap_type": "direct", "valence_top_at": "zone-boundary point k = (0, 1, 0)", "conduction_bottom_at": "zone-boundary point k = (0, 1, 0)", "least_direct_gap_eV": 3.7, "band_gap_with_spin_orbit_eV": 3.39, "least_direct_gap_with_spin_orbit_eV": 3.39}, "ground_state": {"method": "r²SCAN", "program": "dft", "energy_above_hull_meV_per_atom": 65, "band_gap_eV": 2.01, "band_gap_with_spin_orbit_eV": 1.75, "magnetic_order": "none"}, "notes_on_the_results": {"notes": ["The conduction bands are as low at the zone-boundary point k = (0.5, 0.5, 0), to within 0.01 eV."]}, "run_times": {"this_property": ["HSE06 single point with band energies, 2 runs (16 atoms): 52 s (18 k-points, bands at 2 k-points) and 3.9 min (45 k-points, bands at 7 k-points) on 16 vCPUs (Intel Xeon).", "HSE06+SOC single point with band energies (16 atoms, 18 k-points, bands at 2 k-points): 6.2 min on 16 vCPUs (Intel Xeon).", "Together these used 2.9 vCPU-hours."]}}